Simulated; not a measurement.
{"formula": "VNi2Pt", "space_group": "I4/mmm", "property": "optical response and colour of a metal", "method": {"name": "r²SCAN", "program": "dft", "known_error": "In our tests on 21 metals, its reflectance near 633 nm missed the measured one by 4 percentage points in the median, but by 19 to 28 in copper, TiN and AuAl₂, and in an earlier test by 38 in VN."}, "notes": ["The spectrum is that of independent particles, without local fields or spin–orbit coupling. The free electrons' damping isn't calculated, but taken as 0.1 eV. The transitions between bands are smeared by 0.1 eV, and their lifetimes, which would smooth peaks and dips, are left out.", "A reflectance is a flat surface's at normal incidence, and the colour is that of its mirror reflection in daylight. They and ε are means over polarisations. The film is free-standing and has that mean ε, and the sunlight is AM1.5G. The sphere is far smaller than the wavelength, and a value for a range is a mean over photon energy.", "These are the figures of the magnetic order that is given, and can change much with that order. The plasma energy and colour can be far off if the moments are false.", "The lowest plasmon is taken as the first energy at which ε₁ rises through zero with an ε₂ under 2, or under 5 if that zero is sharp. The strongest peak of energy loss can lie far higher. Over 8 eV ε₁ often grazes zero, so the plasmon can be many eV wide, and another zero could have counted. Its energy hasn't been tested against measurement.", "The remaining notes are on the crystal's structure and ground state.", "r²SCAN can give a metal moments that are too large, or that the real one lacks, and can choose the wrong order."], "values": {"unscreened_plasma_energy_of_free_electrons_eV": 3.96, "least_unscreened_plasma_energy_over_polarisations_eV": 3.61, "polarisation_of_plasmon_and_onset": "across c", "lowest_plasmon_eV": 22.4, "interband_onset_eV": null, "reflectance_percent": {"450 nm": 72, "550 nm": 67, "633 nm": 68, "650 nm": 68}, "permittivity_at_633_nm": {"ε1": -3.0, "ε2": 48}, "interband_ε2": {"0.5 eV": 61, "0.75 eV": 50, "1 eV": 49, "1.25 eV": 45, "1.5 eV": 49, "2 eV": 47, "3 eV": 19, "5 eV": 6.0}, "plasmonic_quality_−ε1/ε2_at_633_nm": 0.06, "colour_CIELAB": {"L*": 86, "a*": 1, "b*": -3, "C*": 3}, "sunlight_absorbed_by_an_opaque_piece_percent": 33, "daylight_through_a_10_nm_film_percent": 8, "width_of_hyperbolic_range_eV": 0.0, "absorption_of_a_small_sphere_in_water_um2_per_um3": {"400 to 700 nm": 7.2, "700 to 1350 nm": 2.6}, "mean_interband_ε2_from_800_to_2500_nm": 49}, "structure": {"cell": {"a": 3.645, "c": 7.371}, "sites": [["V", "2a", 0, 0, 0], ["Ni", "4d", 0, 0.5, 0.25], ["Pt", "2b", 0, 0, 0.5]], "relaxed_in": "r²SCAN", "starting_structure": "a calculated one from the Open Quantum Materials Database"}, "ground_state": {"method": "r²SCAN", "program": "dft", "energy_above_hull_meV_per_atom": 41, "magnetic_order": "antiferromagnetic"}, "notes_on_the_results": {"notes": ["The free electrons' plasma energy is 3.96 eV (4.1 across c and 3.6 along c). The plasmon is given for light polarised across c, where the crystal conducts best. That polarisation's ε₁ first rises through zero at 0.65 eV, but with an ε₂ of 57 that is too damped to count as a plasmon. The lowest zero that is sharp, or has little loss, is the plasmon at 22.40 eV.", "For light polarised across c, the ε₂ of the transitions between bands is already over 1 at 0.3 eV, the lowest energy that is looked at, so no onset is given. A clear window, in which it stays under 1 just above the plasmon, is looked for only where the plasmon lies under 5 eV.", "At 633 nm, depending on the polarisation, it reflects 67% across c and 69% along c, a contrast of 3 points by the unrounded values.", "The absorption of a small sphere of it in water has no strong, clear peak between 0.5 and 5 eV, but rises to 89 μm² per μm³ by 5 eV. The sphere's plasmon needs ε₁ near −3.5 and a small ε₂.", "From 0.39 eV to 0.65 eV, ε₁ is negative for one polarisation and positive for another. But to count as hyperbolic it has to be larger in size than ε₂ in both, and no such range is 0.05 eV wide. Within that stretch it comes nearest at 0.58 eV, where ε is −7.5 + 61i across c and 8.7 + 71i along c.", "The remaining notes are on the crystal's structure and ground state.", "The crystal lies 41 meV per atom above another structure of this formula, one from Alexandria in space group I-4m2."]}, "run_times": {"this_property": ["r²SCAN single point with independent-particle optics (8 atoms, 2,400 k-points, 1,200-point k-mesh for the optics, 141 bands, k·p interpolation between the k-points, spin-polarised): 7.8 min on 16 vCPUs (Intel Xeon)."]}}